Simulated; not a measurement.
{"formula": "ZrMn4Si2", "space_group": "P4_2/mnm", "property": "orbital make-up of the electronic states", "method": {"name": "r²SCAN, with Löwdin's projections of the states", "program": "our DFT code", "known_error": "In our tests on 61 crystals, our DFT code and VASP agreed within 0.05 eV on a centre and 1 point on a share nine times in ten, but another choice of orbitals often changes a share by 10 to 60% of itself, and typically moves a centre by 0.1 eV, or by 0.3 for an early metal's d and 0.7 for a metal's p."}, "notes": ["Our DFT code projects the states on free atoms' orbitals, made orthogonal by Löwdin's method, and our own script averages over energy, so counts and shares are approximate.", "A shell's centre is the mean energy of the middle 80% of its filled states, over all its element's atoms, and its marks are the means around their 10% and 90% points. Its count includes its share of the bonds, so a formally empty shell has one too.", "Energies are from the Fermi level, and states are counted down to −12 eV, or −17 for Zr 4d and Si 3p. A shell may have gaps between its marks, so its centre is a mean and needn't be a level. Weight in a distant band can pull a mark far out, and the centre too.", "Densities of states are of both spins, and are converged to about 5%, except beside narrow peaks and in dips. Those at the Fermi level are averaged over about 0.1 eV, so beside a steep edge they take in its tail.", "The rest of the states lies in shells that aren't named, such as most elements' outer s, or in no orbital, as between the atoms. Most metals' empty p shells aren't projected on, so their neighbours' counts and shares take in part of that weight.", "The remaining notes are on the crystal's structure and ground state.", "r²SCAN can give a metal moments that are too large, or that the real one lacks, and can choose the wrong order."], "structure": {"cell": {"a": 7.174, "c": 3.857}, "sites": [["Zr", "2a", 0, 0, 0], ["Mn", "8i", 0.1515, 0.5954, 0], ["Si", "4f", 0.2909, 0.2909, 0]], "relaxed_in": "r²SCAN", "starting_structure": "a calculated one, made by putting other elements into a structure from the Materials Project or the Crystallography Open Database and relaxing it with the learned potential PET-OMat"}, "values": {"filled_shells": {"Zr 4d": {"electrons_per_atom": 3.2, "centre_eV": -2.3, "lower_mark_eV": -6.3, "upper_mark_eV": -0.5}, "Mn 3d": {"electrons_per_atom": 5.8, "centre_eV": -2.64, "lower_mark_eV": -4.5, "upper_mark_eV": -0.8}, "Si 3p": {"electrons_per_atom": 3.3, "centre_eV": -3.61, "lower_mark_eV": -5.7, "upper_mark_eV": -1.2}}, "states_at_the_fermi_level_per_eV_per_atom": 0.49, "mean_states_per_eV_per_atom_in_ranges_from_the_fermi_level": {"−1.5 to 0 eV": 0.71, "−0.3 to 0 eV": 0.57, "0 to 0.3 eV": 0.52, "0 to 1.5 eV": 0.76}, "shares_at_the_fermi_level_percent": {"Mn 3d": 69, "Zr 4d": 14, "Si 3p": 8, "the rest": 9}, "states_at_the_fermi_level_per_eV_per_atom_of_its_element": {"Zr 4d": 0.49, "Mn 3d": 0.59, "Si 3p": 0.14}}, "ground_state": {"method": "r²SCAN", "program": "our DFT code", "energy_above_hull_meV_per_atom": 39, "magnetic_order": "antiferromagnetic"}, "notes_on_the_results": {"notes": ["Within 1.5 eV of the Fermi level the density of states, per eV and atom and averaged over about 0.1 eV, is highest (1.03) at +0.70 eV. Within 1.5 eV of the Fermi level it is lowest (0.48) at −0.05 eV."]}, "run_times": {"this_property": ["Our DFT code, r²SCAN single point with density of states (14 atoms, 225 k-points, 1,377-point k-mesh for the density of states, spin-polarised): 63 s on 16 vCPUs (AMD EPYC)."]}}